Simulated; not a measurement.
{"reaction": "Pt(MeCp)Me3 + SiH4 → Pt(MeCp)HMe2 + SiH3Me", "what": "Exchange of Me in trimethyl(methylcyclopentadienyl)platinum with SiH4, giving the hydride and SiH3–Me, in the gas", "ligands": {"MeCp": "methylcyclopentadienyl", "Me": "methyl"}, "about": "Each species is calculated as one uncharged molecule in vacuum, in its lowest form found, whatever its form in a real solid, liquid or vapour. Molecules are chosen to fill series, and some have never been made.", "series": ["Exchange of Me in Pt(MeCp)Me3 with a co-reactant, in the gas"], "method": {"program": "The DFT code, in Gaussian basis sets, with all electrons and scalar relativity (X2C).", "structures": "Shapes, conformers and spins were searched with the learned potential OrbMol-v2. The lowest few of each spin were then relaxed in PBE0-D3(BJ), which also gave the harmonic vibrations. That used x2c-TZVPPall on C and H, and the energies' basis on other atoms.", "energies": "Single points on those structures, each with a search for lower electronic states, in x2c-TZVPPall (quadruple zeta from K on) with added diffuse functions, and with no counterpoise correction. Open shells are unrestricted, and so is a singlet where that lowers it. Each species has the spin that is lowest in ωB97M-V, which is the main method. ωB97M(2) is a double hybrid. Its second-order term can fail badly for a partly filled d shell, above all in the first row.", "CCSD(T)": "On restricted Hartree–Fock orbitals, in x2c-TZVPPall, plus MP2's change on going to x2c-QZVPPall with added diffuse functions. Hf to Hg instead have cc-pwCVTZ-PP and cc-pwCVQZ-PP, with core potentials. The valence is correlated, with any shells just under it, and the rest is frozen. It isn't extrapolated to a complete basis.", "thermal_terms": "An ideal gas at 1 bar, of rigid rotors with PBE0-D3(BJ)'s unscaled harmonic vibrations. The entropy of modes under about 100 cm⁻¹ is damped by Grimme's formula. Only one conformer counts, so entropies and free energies of floppy molecules are rough. All the methods share these terms, and the spin–orbit shift.", "charges_and_bond_orders": "Intrinsic charges and spin populations come from the DFT code's own form of intrinsic atomic orbitals, and bond orders are Wiberg–Mayer indices in similar orbitals.", "spin_orbit_coupling": "Its shift is that of self-consistent two-component PBE0, in a triple-zeta basis with spin–orbit core potentials on heavy atoms. A light degenerate radical has its first-order lowering instead, and a free F, Cl or Br atom has its hydride's shift plus that lowering (an atom's from the DFT code's built-in PBE atom)."}, "check_against_measurements": "This reaction counts as unchecked, as the check had too few cases like it. On 30 measured exchange enthalpies (nearly all the mean, per ligand, of replacing all of a centre's halides, methyls or hydrides with HF or water), ωB97M-V is off by a mean of 5 kJ/mol (11%), and passes the marks that were set beforehand.", "check_of_the_search": "Of 139 random reactions that were searched again, with 2.5 times the effort and other random starts, 0 of 263 species and 2 of 32 saddles came out over 4 kJ/mol lower. The largest fall in a barrier was 41 kJ/mol (13%). The reaction enthalpies moved by a mean of 0.1 kJ/mol (0.04%). That leaves out 1 whose repeat hadn't ended.", "products_less_reactants": {"enthalpy_at_298_K_kJ_per_mol": {"ωB97M-V": -56.6, "PBE0-D3(BJ)": -57.0, "r²SCAN-D4": -54.8, "ωB97M(2)": -49.5, "CCSD(T)": -49.0}, "agreement": "The 5 values agree on its sign. They span 8 kJ/mol, or 14% of ωB97M-V's.", "its_parts_kJ_per_mol": {"ωB97M-V electronic energy": -58.9, "spin–orbit shift": 0.5, "PBE0-D3(BJ) zero-point energy": 3.8, "heating to 298 K": -2.1}, "PBE0-D3(BJ)_entropy_at_298_K_J_per_mol_K": 16, "ωB97M-V_Gibbs_energy_at_1_bar_kJ_per_mol": {"298 K": -61, "500 K": -65, "700 K": -69}, "D3(BJ)_dispersion's_part_of_PBE0's_value_kJ_per_mol": 6.3}, "barrier": {"path": "One step, in the reactant's spin, in which one molecule of silane passes a hydrogen to the centre and takes the ligand, through a four-membered ring. No other mechanism was searched, and one may be faster. Oxidative addition followed by reductive elimination, a common path on a centre with d electrons to spare, wasn't searched.", "search": "It's the lowest found in 24 tries with the learned potential OrbMol-v2, refined in PBE0-D3(BJ). Only the potential's own saddle, which lies close by, was followed downhill to both sides.", "check_against_measurements": "This kind of step is unchecked, as the check had no such case. A check on 9 measured activation energies (of β-hydride elimination from alkyls of B, Al and Ga, and of the decay of SiH4, Si2H6 and GeH4) missed its marks, as only 5 gave a saddle in PBE0. With ωB97M-V added for such saddles, 9 of the same cases give one, and ωB97M-V is off by a mean of 10 kJ/mol (6.3%), and most on Si2H6, whose saddle lies under its products. Its changes between like molecules are 83% off, and too few are clear for a verdict.", "from_the_separate_reactants_to_the_saddle_without_tunnelling": {"enthalpy_at_298_K_kJ_per_mol": {"ωB97M-V": 172.9, "PBE0-D3(BJ)": 148.7, "r²SCAN-D4": 140.7, "ωB97M(2)": 181.9, "CCSD(T)": 173.2}, "agreement": "The 5 values agree on its sign. They span 41 kJ/mol, or 24% of ωB97M-V's.", "its_parts_kJ_per_mol": {"ωB97M-V electronic energy": 175.8, "spin–orbit shift": -3.4, "PBE0-D3(BJ) zero-point energy": 4.1, "heating to 298 K": -3.6}, "PBE0-D3(BJ)_entropy_at_298_K_J_per_mol_K": -158, "ωB97M-V_Gibbs_energy_at_1_bar_kJ_per_mol": {"298 K": 220, "500 K": 253, "700 K": 285}, "D3(BJ)_dispersion's_part_of_PBE0's_value_kJ_per_mol": -18.5}, "saddle_in_PBE0-D3(BJ)": {"imaginary_wavenumber_cm⁻¹": 254, "breaking": [{"bond": "Si–H", "length_Å": 2.061, "order": 0.21}, {"bond": "Pt–C", "length_Å": 2.309, "order": 0.27}], "forming": [{"bond": "Pt–H", "length_Å": 1.639, "order": 0.38}, {"bond": "C–Si", "length_Å": 2.118, "order": 0.59}], "moving_hydrogen's_intrinsic_charge_e": -0.23, "centre's_intrinsic_charge_e": 0.96, "atoms_Å": "Pt 0.000 0.000 0.000; C -3.345 0.608 1.281; C -3.262 1.144 -0.069; C -3.917 2.400 -0.511; C -2.472 0.320 -0.813; C -1.938 -0.742 0.052; C -2.584 -0.502 1.361; H -3.893 1.073 2.090; H -3.803 2.556 -1.583; H -3.475 3.259 0.006; H -4.982 2.399 -0.268; H -2.284 0.406 -1.874; H -1.933 -1.764 -0.322; H -2.416 -1.106 2.241; C 0.754 -1.586 1.045; H -0.078 -2.084 1.536; H 1.460 -1.213 1.782; H 1.236 -2.257 0.336; C 2.179 0.727 -0.231; H 2.861 1.195 0.490; H 2.408 1.104 -1.224; H 2.418 -0.332 -0.182; C 0.256 -0.977 -1.848; H 0.141 -0.249 -2.660; H 1.257 -1.406 -1.936; H -0.469 -1.777 -2.014; Si 0.890 2.201 0.575; H -0.212 0.703 1.465; H 1.736 3.165 -0.196; H 1.235 2.436 1.997; H -0.481 2.693 0.214"}}, "rates": {"method": "Transition-state theory for this one path, with no tunnelling or recrossing, for a free precursor molecule in 100 Pa of the co-reactant. It's capped where the step or its reverse would outrun the collisions of hard spheres 5 Å across. Oxidative addition followed by reductive elimination, a common path on a centre with d electrons to spare, wasn't searched. It's the forward rate alone, in the high-pressure limit, so a small molecule at a reactor's pressure can be far slower, and a surface far faster. The rates aren't checked against measurements, and an error of 10 kJ/mol changes one 8-fold at 300 °C. The methods share their entropies, whose error can be tenfold too, and isn't in the spread.", "200 °C": {"log10_of_the_rate_per_s": {"ωB97M-V": -17.4, "PBE0-D3(BJ)": -14.8, "r²SCAN-D4": -13.9, "ωB97M(2)": -18.4, "CCSD(T)": -17.5}, "spread_across_methods_in_powers_of_ten": 4.6, "in_ωB97M-V": {"set_by": "the saddle", "ΔH_kJ_per_mol": 174, "log10_of_the_prefactor_of_exp(−ΔH/RT)_per_s": 1.8}}, "300 °C": {"log10_of_the_rate_per_s": {"ωB97M-V": -14.0, "PBE0-D3(BJ)": -11.8, "r²SCAN-D4": -11.1, "ωB97M(2)": -14.9, "CCSD(T)": -14.1}, "spread_across_methods_in_powers_of_ten": 3.8, "in_ωB97M-V": {"set_by": "the saddle", "ΔH_kJ_per_mol": 175, "log10_of_the_prefactor_of_exp(−ΔH/RT)_per_s": 1.9}}, "400 °C": {"log10_of_the_rate_per_s": {"ωB97M-V": -11.7, "PBE0-D3(BJ)": -9.8, "r²SCAN-D4": -9.2, "ωB97M(2)": -12.4, "CCSD(T)": -11.7}, "spread_across_methods_in_powers_of_ten": 3.2, "in_ωB97M-V": {"set_by": "the saddle", "ΔH_kJ_per_mol": 175, "log10_of_the_prefactor_of_exp(−ΔH/RT)_per_s": 1.9}}}, "species": [{"species": "Pt(MeCp)Me3", "name": "trimethyl(methylcyclopentadienyl)platinum", "formula": "C9H16Pt", "spin": "singlet", "spins_tried": ["singlet", "triplet", "quintet"], "starts_relaxed": {"by the learned potential": 36, "by DFT, until clearly higher": 7}, "in_PBE0-D3(BJ)": {"bonds_to_the_centre": [{"ligand": "MeCp", "count": 1, "binds": "by 5 of its 5 possible donor atoms", "distances_Å": {"Pt–C": [2.305, 2.306, 2.306, 2.31, 2.331]}, "sum_of_those_bonds'_orders": 0.84, "ligand's_intrinsic_charge_e": -0.41}, {"ligand": "Me", "count": 3, "distances_Å": {"Pt–C": 2.051}, "bond_order": 0.72, "relaxed_force_constant_N_per_m": 253, "ligand's_intrinsic_charge_e": -0.2}], "angles_degrees": {"C–Pt–C": [85, 86], "C–Pt–MeCp": [128, 129]}, "centre's_charge_e": {"intrinsic": 1.02, "Bader": 0.53}, "dipole_moment_D": 1.99, "highest_filled_level_eV": -6.24, "orbital_gap_eV": 6.01, "zero_point_energy_kJ_per_mol": 584.1, "entropy_at_298_K_J_per_mol_K": 484, "strongest_harmonic_infrared_bands_[cm⁻¹,km/mol]": [[815, 83], [1473, 24], [3040, 141], [3129, 55], [3145, 80]], "atoms_Å": "Pt 0.000 0.000 0.000; C -1.848 0.809 1.115; C -1.958 1.242 -0.238; C -1.990 2.653 -0.708; C -2.054 0.085 -1.054; C -2.035 -1.066 -0.203; C -1.914 -0.617 1.128; H -1.780 1.452 1.977; H -1.656 2.732 -1.743; H -1.352 3.290 -0.095; H -3.008 3.049 -0.654; H -2.158 0.082 -2.127; H -2.102 -2.093 -0.524; H -1.858 -1.244 2.004; C 1.379 -0.517 1.428; H 1.136 0.001 2.357; H 2.390 -0.243 1.129; H 1.342 -1.595 1.596; C 1.289 1.523 -0.463; H 1.301 2.246 0.355; H 0.936 2.013 -1.373; H 2.304 1.166 -0.630; C 1.155 -1.132 -1.264; H 1.014 -0.791 -2.291; H 2.212 -1.060 -1.012; H 0.849 -2.177 -1.187"}}, {"species": "SiH4", "name": "silane", "formula": "H4Si", "smiles": "[SiH4]", "spin": "singlet"}, {"species": "Pt(MeCp)HMe2", "name": "hydridodimethyl(methylcyclopentadienyl)platinum", "formula": "C8H14Pt", "spin": "singlet", "spins_tried": ["singlet", "triplet", "quintet"], "starts_relaxed": {"by the learned potential": 38, "by DFT, until clearly higher": 7}, "in_PBE0-D3(BJ)": {"bonds_to_the_centre": [{"ligand": "MeCp", "count": 1, "binds": "by 5 of its 5 possible donor atoms", "distances_Å": {"Pt–C": [2.296, 2.298, 2.299, 2.312, 2.325]}, "sum_of_those_bonds'_orders": 0.82, "ligand's_intrinsic_charge_e": -0.41}, {"ligand": "H", "count": 1, "distances_Å": {"Pt–H": 1.541}, "bond_order": 0.68, "relaxed_force_constant_N_per_m": 321, "ligand's_intrinsic_charge_e": -0.08}, {"ligand": "Me", "count": 2, "distances_Å": {"Pt–C": 2.057}, "bond_order": 0.72, "relaxed_force_constant_N_per_m": 250, "ligand's_intrinsic_charge_e": -0.21}], "angles_degrees": {"C–Pt–C": [85], "C–Pt–H": [81, 82], "C–Pt–MeCp": [128, 130], "H–Pt–MeCp": [132]}, "centre's_charge_e": {"intrinsic": 0.92, "Bader": 0.44}, "dipole_moment_D": 1.98, "highest_filled_level_eV": -6.33, "orbital_gap_eV": 5.94, "zero_point_energy_kJ_per_mol": 509.5, "entropy_at_298_K_J_per_mol_K": 449, "strongest_harmonic_infrared_bands_[cm⁻¹,km/mol]": [[819, 86], [2371, 102], [3043, 87], [3123, 26], [3150, 57]], "atoms_Å": "Pt 0.000 0.000 0.000; C -2.232 -0.467 0.288; C -1.678 -0.293 1.583; C -2.073 0.745 2.574; C -0.697 -1.307 1.775; C -0.666 -2.116 0.600; C -1.611 -1.606 -0.317; H -3.015 0.135 -0.145; H -1.222 1.061 3.178; H -2.486 1.624 2.081; H -2.836 0.351 3.252; H -0.111 -1.455 2.668; H -0.021 -2.965 0.435; H -1.829 -2.005 -1.294; H 0.130 0.672 -1.381; C 1.997 -0.361 -0.338; H 2.479 -0.576 0.617; H 2.103 -1.225 -0.996; H 2.495 0.490 -0.797; C 0.611 1.859 0.624; H 1.053 1.762 1.618; H 1.348 2.304 -0.042; H -0.256 2.519 0.678"}}, {"species": "SiH3Me", "name": "methylsilane", "formula": "CH6Si", "spin": "singlet", "starts_relaxed": {"by the learned potential": 16, "by DFT, until clearly higher": 3}, "in_PBE0-D3(BJ)": {"bonds_to_the_centre": [{"ligand": "H", "count": 3, "distances_Å": {"Si–H": 1.487}, "bond_order": 0.96, "relaxed_force_constant_N_per_m": 280, "ligand's_intrinsic_charge_e": -0.13}, {"ligand": "Me", "count": 1, "distances_Å": {"Si–C": 1.87}, "bond_order": 0.95, "relaxed_force_constant_N_per_m": 289, "ligand's_intrinsic_charge_e": -0.27}], "angles_degrees": {"C–Si–H": [111], "H–Si–H": [108]}, "centre's_charge_e": {"intrinsic": 0.65, "Bader": 2.72}, "dipole_moment_D": 0.82, "highest_filled_level_eV": -9.23, "orbital_gap_eV": 9.03, "zero_point_energy_kJ_per_mol": 159.6, "entropy_at_298_K_J_per_mol_K": 255, "strongest_harmonic_infrared_bands_[cm⁻¹,km/mol]": [[515, 17], [880, 124], [934, 200], [951, 71], [2213, 326]], "atoms_Å": "Si 0.000 0.000 0.000; H 0.834 -1.147 -0.449; H -0.952 0.337 -1.092; H -0.787 -0.435 1.185; C 1.072 1.473 0.422; H 1.771 1.227 1.223; H 1.650 1.793 -0.446; H 0.460 2.315 0.752"}}], "run_times": ["search over shapes, conformers and spins, with the learned potential OrbMol-v2, 4 runs (5 to 26 atoms): 10 to 208 s each on 4 vCPUs (AMD EPYC).", "PBE0-D3(BJ) relaxations and vibrations, in the DFT code (26 atoms): 397 s on 16 vCPUs (AMD EPYC).", "single points in four functionals, with PBE0's charges and bond orders, in the DFT code, 2 runs (26 to 31 atoms): 122 to 195 s each on 16 vCPUs (AMD EPYC).", "PBE0-D3(BJ) relaxations and vibrations, in the DFT code, 2 runs (5 to 8 atoms): 10 to 16 s each on 4 vCPUs (AMD EPYC).", "single points in four functionals, with PBE0's charges and bond orders, in the DFT code, 2 runs (5 to 8 atoms): 12 to 23 s each on 4 vCPUs (AMD EPYC).", "PBE0-D3(BJ) relaxations and vibrations, in the DFT code (23 atoms): 644 s on 8 vCPUs (Intel Xeon).", "single points in four functionals, with PBE0's charges and bond orders, in the DFT code (23 atoms): 193 s on 8 vCPUs (AMD EPYC).", "PBE0 single points without and with spin–orbit coupling, in the DFT code, 2 runs (23 to 26 atoms): 13 to 18 s each on 8 vCPUs (AMD EPYC).", "CCSD(T) in a triple-zeta basis, and MP2 in a quadruple-zeta one, in the DFT code, 2 runs (23 to 26 atoms): 27 to 40 s each on one H200.", "PBE0 single points without and with spin–orbit coupling, in the DFT code, 2 runs (5 to 8 atoms): 2 to 3 s each on 4 vCPUs (AMD EPYC).", "CCSD(T) in a triple-zeta basis, and MP2 in a quadruple-zeta one, in the DFT code (5 atoms): 5 s on 4 vCPUs (AMD EPYC).", "CCSD(T) in a triple-zeta basis, and MP2 in a quadruple-zeta one, in the DFT code (8 atoms): 5 s on 8 vCPUs (AMD EPYC).", "search for the saddle point, with the learned potential OrbMol-v2 (31 atoms): 850 s on 4 vCPUs (AMD EPYC).", "PBE0-D3(BJ) saddle search and vibrations, in the DFT code (31 atoms): 255 s on 16 vCPUs (AMD EPYC).", "PBE0 single points without and with spin–orbit coupling, in the DFT code (31 atoms): 23 s on 16 vCPUs (AMD EPYC).", "CCSD(T) in a triple-zeta basis, and MP2 in a quadruple-zeta one, in the DFT code (31 atoms): 92 s on one H100."]}